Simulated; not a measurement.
{"formula": "MoSe2", "space_group": "P6_3/mmc", "property": "the elastic constants, and the bulk, shear and Young's moduli", "method": {"name": "small strains, starting from the crystal as relaxed in vdW-DF3-opt2", "program": "VASP 6.6.1", "run_in": "vdW-DF3-opt2", "as_run": ["VASP strained the relaxed crystal, in vdW-DF3-opt2."], "by_quantity": ["bulk modulus: vdW-DF3-opt2, Hill's mean"], "in_general": "The cell is strained slightly along each independent direction, its atoms are relaxed, and the elastic constants are read from the stresses, in the ground state's own method and magnetic order. The moduli are Hill's means for a dense polycrystal at 0 K. They say how a perfect crystal gives at first, and nothing of when it yields or breaks. Our DFT code, VASP or ABINIT gives the forces and stresses, and our own scripts fit the constants to them. Outside our DFT code they also relax the atoms, and they correct VASP's stress for its cutoff."}, "notes": ["VASP strained the relaxed crystal, in vdW-DF3-opt2."], "caution": "Some of these results are doubtful; see the notes after them.", "structure": {"cell": {"a": 3.297, "c": 12.966}, "sites": [["Mo", "2c", "1/3", "2/3", 0.25], ["Se", "4f", "1/3", "2/3", 0.6207]], "relaxed_in": "vdW-DF3-opt2", "starting_structure": "a calculated one from the Materials Project"}, "values": {"bulk_modulus_in_GPa": 51, "shear_modulus_in_GPa": 36, "Young's_modulus_in_GPa": 88}, "notes_on_the_results": {"notes": ["Elastic constants in GPa (atoms relaxed under strains of about 1%, x along a and y in the plane of a and b): C₁₁ = 179, C₁₂ = 42.5, C₁₃ = 12.9, C₃₃ = 52.9, C₄₄ = 17.8.", "A polycrystal, by Hill's mean: bulk modulus 51.1 GPa, shear modulus 36.3 GPa, Young's modulus 88.0 GPa, Poisson's ratio 0.21. The crystal is so anisotropic that the mean is only a rough guide, since Reuss's and Voigt's bounds put the bulk modulus between 41.3 and 61.0 GPa and the shear modulus between 28.8 and 43.7 GPa."]}, "run_times": {"this_calculation": ["The learned potential PET-OMat, finite-difference Hessian to precondition DFT's relaxation, 5 runs (6 atoms): 9 to 11 s each on 4 vCPUs (AMD EPYC), summing to 50 s.", "VASP, vdW-DF3-opt2 relaxation in a fixed cell for the elastic constants, 5 runs (6 atoms, 676 k-points): from 60 s (1 step) to 4.9 min (3 steps) on 16 vCPUs, summing to 14 min.", "VASP, vdW-DF3-opt2 single point for the elastic constants (6 atoms, 676 k-points): 47 s on 16 vCPUs (Intel Xeon).", "Together these used 3.9 vCPU-hours."]}}